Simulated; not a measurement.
{"formula": "La2MnGaO6", "space_group": "P2_1/c", "property": "surface energy and band edges", "of": {"face": "(1 1 1)", "termination": "4 O, with O at 0.74 Å beneath it as cut"}, "method": {"name": "r²SCAN+U (U = 1.7 eV on Mn) on a slab", "program": "dft"}, "notes": ["The cut breaks 16.3 La–O (2.47 to 2.97 Å), 4.7 Ga–O (2.01 Å) and 4.7 Mn–O (2.20 Å) bonds per nm², for the two new faces together.", "In the slab, the orbitals that have a U started from the crystal's own filling. The free atoms were slightly shaken. The outer ions' other fillings weren't searched, and one may lie lower.", "The slab is bare and stoichiometric. A learned potential (PET-OMat) chose its cut and starting positions, from which r²SCAN+U relaxed it.", "The remaining notes are on the crystal's structure and ground state.", "In our tests on oxides, the gap in r²SCAN with a U missed measured ones by 0.5 eV on average, and was about as often too wide as too narrow.", "r²SCAN+U can choose the wrong magnetic order, or give one to a crystal that really has none."], "caution": "Some of these results are doubtful; see the notes after them.", "structure": {"cell": {"a": 5.471, "b": 5.462, "c": 9.683, "beta": 123.35}, "sites": [["La", "4e", 0.2407, 0.0257, 0.7483], ["Mn", "2a", 0, 0, 0], ["Ga", "2d", 0.5, 0, 0.5], ["O", "4e", 0.1763, 0.2247, 0.4603], ["O", "4e", 0.2319, 0.717, 0.4582], ["O", "4e", 0.3406, 0.0111, 0.2659]], "relaxed_in": "r²SCAN+U (U = 1.7 eV on Mn)", "starting_structure": "a calculated one from the Materials Project", "slab": {"atoms": 80, "thickness_A": 11.2, "surface_cell": {"a": 7.73, "b": 11.12, "gamma": 90.5}}}, "values": {"surface_energy_J_per_m2": null, "ionisation_energy_eV": null, "electron_affinity_eV": null}, "ground_state": {"method": "r²SCAN+U", "program": "dft", "energy_above_hull_meV_per_atom": 15, "magnetic_order": "ferromagnetic"}, "notes_on_the_results": {"notes": ["More than 3.5 Å below the face, neighbouring atoms move 0.5 Å against each other as the slab relaxes, so it may no longer be a piece of this crystal. So its figures are unreliable, and none is given as a value.", "The remaining notes are on the crystal's structure and ground state.", "The gap depends on the magnetic order: on the k-points of the final runs in r²SCAN+U, an order with opposed spins at +1.0 meV per Mn has a gap about 0.4 eV wider than the given order's."], "on_the_method": {"known_error": "None applies, since it gives no value."}}, "run_times": {"this_property": ["The learned potential PET-OMat, first guess at the structure, which DFT may not use (20 atoms): 11 s on 4 vCPUs (AMD EPYC).", "The learned potential PET-OMat, screening and relaxations of candidate slabs, 3 runs (at most 96 atoms): from 76 s (1 face) to 4.2 min (14 faces) on 16 vCPUs, summing to 7.4 min.", "r²SCAN+U relaxation in a fixed cell, 7 runs (spin-polarised): from 30 s (20 atoms, 54 k-points, 5 steps) to 3.9 min (80 atoms, 6 k-points, cell with vacuum, 8 steps) on 16 vCPUs (AMD EPYC), summing to 10 min.", "r²SCAN+U single point (20 atoms, 54 k-points, spin-polarised): 49 s on 4 vCPUs (AMD EPYC).", "r²SCAN+U single point, 7 runs (spin-polarised): from 10 s (20 atoms, 60 k-points) to 82 s (80 atoms, 6 k-points, cell with vacuum) on 16 vCPUs, summing to 4.6 min.", "r²SCAN+U single point with band energies (60 atoms, 12 k-points, bands at 29 k-points, spin-polarised, cell with vacuum): 3.8 min on 16 vCPUs (AMD EPYC).", "r²SCAN+U single point with band energies (20 atoms, 32 k-points, bands at 1 k-point, spin-polarised): 25 s on 4 vCPUs (AMD EPYC).", "HSE06 single point with band energies (20 atoms, 32 k-points, bands at 1 k-point, spin-polarised): 63 s on 16 vCPUs (AMD EPYC).", "HSE06 single point (40 atoms, 6 k-points, spin-polarised, cell with vacuum): 49 min on 16 vCPUs (AMD EPYC).", "Together these used 20 vCPU-hours.", "These runs were for 3 cuts of its faces together."]}}